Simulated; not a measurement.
{"formula": "Rh4Pt4In", "space_group": "I4/mmm", "property": "optical response and colour of a metal", "method": {"name": "r²SCAN", "program": "dft", "known_error": "In our tests on 21 metals, its reflectance near 633 nm missed the measured one by 4 percentage points in the median, but by 19 to 28 in copper, TiN and AuAl₂, and in an earlier test by 38 in VN."}, "notes": ["The spectrum is that of independent particles, without local fields or spin–orbit coupling. The free electrons' damping isn't calculated, but taken as 0.1 eV. The transitions between bands are smeared by 0.1 eV, and their lifetimes, which would smooth peaks and dips, are left out.", "A reflectance is a flat surface's at normal incidence, and the colour is that of its mirror reflection in daylight. They and ε are means over polarisations. The film is free-standing and has that mean ε, and the sunlight is AM1.5G. The sphere is far smaller than the wavelength, and a value for a range is a mean over photon energy.", "These are the figures of the magnetic order that is given, and can change much with that order. The plasma energy and colour can be far off if the moments are false.", "The lowest plasmon is taken as the first energy at which ε₁ rises through zero with an ε₂ under 2, or under 5 if that zero is sharp."], "caution": "The crystal's structure or ground state is in some doubt; see the notes after the results.", "structure": {"cell": {"a": 8.334, "c": 3.889}, "sites": [["Rh", "8h", 0.3322, 0.3322, 0], ["Pt", "8i", 0.3305, 0, 0], ["In", "2a", 0, 0, 0]], "relaxed_in": "r²SCAN", "starting_structure": "a calculated one from the Alexandria database"}, "values": {"unscreened_plasma_energy_of_free_electrons_eV": 5.2, "least_unscreened_plasma_energy_over_polarisations_eV": 5.09, "polarisation_of_plasmon_and_onset": "none, as they are those of the mean ε", "lowest_plasmon_eV": null, "interband_onset_eV": null, "reflectance_percent": {"450 nm": 68, "550 nm": 72, "633 nm": 73, "650 nm": 73}, "permittivity_at_633_nm": {"ε1": -18, "ε2": 26}, "interband_ε2": {"0.5 eV": 177, "0.75 eV": 88, "1 eV": 51, "1.25 eV": 37, "1.5 eV": 34, "2 eV": 25, "3 eV": 13, "5 eV": 4.9}, "plasmonic_quality_−ε1/ε2_at_633_nm": 0.71, "colour_CIELAB": {"L*": 88, "a*": -1, "b*": 3, "C*": 3}, "sunlight_absorbed_by_an_opaque_piece_percent": 24, "daylight_through_a_10_nm_film_percent": 16, "width_of_hyperbolic_range_eV": 0.0, "absorption_of_a_small_sphere_in_water_um2_per_um3": {"400 to 700 nm": 12, "700 to 1350 nm": 2.6}, "mean_interband_ε2_from_800_to_2500_nm": 67}, "ground_state": {"method": "r²SCAN", "program": "dft", "energy_above_hull_meV_per_atom": 69, "magnetic_order": "ferromagnetic", "kind_of_order_is_decided_in_this_method": false}, "notes_on_the_results": {"notes": ["The free electrons' plasma energy is 5.20 eV (5.1 across c and 5.4 along c). The mean ε₁ first rises through zero at 6.40 eV, but with an ε₂ of 3.9 that is too damped to count as a plasmon. With such a loss a zero counts only if its width is under a fifth of its energy, and this one's width is 4.86 eV. The mean ε has no plasmon up to 24 eV.", "The mean ε₂ of the transitions between bands is already over 1 at 0.3 eV, the lowest energy that is looked at, so no onset is given.", "At 633 nm, depending on the polarisation, it reflects 71% across c and 77% along c, a contrast of 6 points.", "The absorption of a small sphere of it in water has no strong, clear peak between 0.5 and 5 eV, but rises to 109 μm² per μm³ by 5 eV. The sphere's plasmon needs ε₁ near −3.5 and a small ε₂.", "From 7.83 eV to 8 eV, the highest that is looked at, ε₁ is negative for one polarisation and positive for another, and that is the widest of several such stretches. But to count as hyperbolic it has to be larger in size than ε₂ in both, and no such range is 0.05 eV wide. Within that stretch it comes nearest at 7.99 eV, where ε is 0.14 + 3.9i across c and −0.15 + 3.8i along c.", "The remaining notes are on the crystal's structure and ground state.", "The magnetic order is undecided, since the lowest states are too close to rank with confidence. DFT often gives a metal weak moments that the real one lacks, so this one's may not be real."]}, "run_times": {"this_property": ["r²SCAN single point with independent-particle optics (9 atoms, 648 k-points, 164 bands, k·p interpolation between the k-points, spin-polarised): 6.9 min on 4 vCPUs (Intel Xeon)."]}}